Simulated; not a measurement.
{"fragment": "CH2N(C)CHC", "formula": "C4H3N", "face": "δ-Ni₂Si(100)", "about": "Part of a network of reactions for the thermal atomic layer deposition of Ni2Si on itself. The slab was cut from the crystal at rev-vdW-DF2's lattice (a = 5.016, b = 3.715, c = 7.040 Å), and is 6.9 Å thick, with its lowest 44% of atoms held and Ni outermost. In rev-vdW-DF2 it had the lowest surface energy, by only 1 to 3%, of 57 endings of 9 low-index faces that aren't polar, each in its smallest cell, at chemical potentials midway between those of the film's equilibria with its two neighbouring solids. In rev-vdW-DF2's tests of this slab with Cl, CO and an adatom, a finer k-mesh than the energies' moved an energy of adsorption by up to 0.007 eV (0.5%), a wider cell (where the site was the same) by 0.009 eV (0.7%), and more held layers by 0.07 eV (5.0%), where the percentages are of those energies' mean size. The film is taken to be this form of the crystal, though it may grow in another, or be amorphous.", "method": "Plane-wave PAW DFT. rev-vdW-DF2 made the structures and vibrations, from starts that learned potentials proposed, and r²SCAN+rVV10, optB88-vdW and RPBE are single points on those structures. optB88-vdW is close kin to rev-vdW-DF2, so their agreement shows little, and RPBE has no dispersion, so it binds large fragments too weakly. A star marks what is adsorbed. Each fragment is alone in its cell on a clean face, where a film that grows is crowded and rough. Energies are electronic, with no zero-point energy unless they say so. The slab is Ni48Si24, with its lowest 32 atoms held, in a cell of 1.05 nm² by 22.5 Å, with a dipole correction. Its k-mesh is 2×2 shifted for structures and 3×3 for energies, which are extrapolated from a Gaussian smearing of 0.2 eV. Each energy had a search for lower electronic states. rev-vdW-DF2's also tested for a magnet, and the other methods have spin only where it found one. Free molecules and solids were relaxed in rev-vdW-DF2 too, in cells and meshes of their own, and each method has one cutoff for them and the slab. Atoms count as bonded within 1.22 times the sum of their covalent radii plus 0.1 Å, and hollows of different stacking aren't told apart. Wavenumbers are with the slab held still, so by the reduced mass the stretch of a bond to one of its atoms is too low, by up to about half where that atom is much the lighter.", "search": "The learned potential PET-MAD relaxed 112 starts, which were made by docking it at random sites. It then tried 96 changes to the lowest. Another learned potential relaxed 144 more starts. DFT relaxed 5 of the proposed structures.", "known_errors": ["Against 9 binding energies of H, O and small molecules on Ru, Rh and Ir, derived from measurements, the mean absolute error was 0.33 eV (29% of the mean size) in rev-vdW-DF2, 0.49 (43%) in r²SCAN+rVV10, 0.33 (29%) in optB88-vdW and 0.29 (25%) in RPBE. In rev-vdW-DF2, all of them were too strong. RPBE's error is mostly that of NH₃ and two alkanes, which it binds too weakly or not at all. In rev-vdW-DF2, 7 differences between them of over 0.2 eV (0.61 on average) were 25% off, and 100% had the right sign. So rev-vdW-DF2 missed our pass mark (0.2 eV and 25%, with differences under 50% off and 85% right in sign). Trends between faces are barely tested. No measured case had a halogen, a precursor or a large ligand, or was on Mo or a compound.", "A random 75 early fragments were searched again, about three times as hard and from another seed. In rev-vdW-DF2 that found a state over 0.1 eV lower (3% of a mean formation energy) in 6 of them, by at most 0.8 eV. The larger ones among them had had about 50 to 65 starts on PET-MAD, where later ones have 112."], "first_starts_that_became_something_else_on_PET-MAD": {"CH2NC* + CHC*": 6, "cyclo[CCCHN(CH2)]*": 5, "cyclo[CCH2N(CHC)]*": 5, "cyclo[CCH(C)N(CH2)]*": 1}, "formation_energy_eV": {"reaction": "4 CH4(g) + NH3(g) → CH2N(C)CHC* + 8 H2(g)", "rev-vdW-DF2": 7.0, "r²SCAN+rVV10": 7.72, "optB88-vdW": 7.01, "RPBE": 8.7, "range": "1.70 eV, 22% of their mean size (0.72 eV without RPBE)", "signs": "agree"}, "in_rev-vdW-DF2": {"bonded": "C to 2 Ni and 1 Si (×2); C to 1 Ni (×2)", "bonds_to_the_slab_Å": {"C1–Si(s)": [1.82], "C1–Ni(s)": [1.9, 2.03], "C2–Ni(s)": [2.28], "C5–Ni(s)": [1.86, 1.91], "C5–Si(s)": [2.31], "C6–Ni(s)": [2.03]}, "own_bonds_Å": {"C1–C2": 1.4, "C2–H3": 1.09, "C2–N4": 1.4, "N4–C5": 1.38, "N4–C6": 1.44, "C6–H7": 1.1, "C6–H8": 1.1}, "bader_charge_e": -1.51, "bader_charges_e": {"C1": -1.0, "C2": 0.32, "H3": 0.07, "N4": -1.11, "C5": -0.04, "C6": 0.18, "H7": 0.05, "H8": 0.02}, "work_function_eV": {"clean": 4.95, "with_it": 4.77}, "d_band_centre_of_the_bonded_atoms_when_clean_eV": -1.48, "largest_move_of_a_slab_atom_Å": 0.61, "wavenumbers_cm-1": "146 220 294 319 360 427 455 513 532 615 644 729 781 953 990 1050 1140 1233 1249 1391 1420 2980 3055 3068", "poses_and_their_eV_above_it_on_the_structures_mesh": [["C to 2 Ni and 1 Si (×2); C to 1 Ni (×2)", 0.0], ["C to 3 Ni and 1 Si; C to 2 Ni and 1 Si; C to 1 Ni", 0.09], ["C to 1 Ni and 1 Si; C to 2 Ni and 1 Si; C to 1 Ni", 0.25], ["C to 2 Ni and 1 Si (×2); C to 1 Ni (×2)", 0.48], ["C to 1 Ni and 1 Si (×2); C to 1 Ni", 0.69]], "structure_Å": "C1 0.00 0.00 1.01; C2 1.27 0.04 1.59; H3 1.71 0.85 2.17; N4 1.93 -1.20 1.60; C5 1.23 -2.21 0.98; C6 3.37 -1.30 1.59; H7 3.73 -2.12 2.22; H8 3.82 -0.34 1.87; Si(s) -1.25 0.77 -0.07; Ni(s) 1.06 0.58 -0.61; Ni(s) -0.37 -1.64 0.11; Si(s) 1.61 -1.65 -1.23; Ni(s) 1.87 -3.70 0.06; Ni(s) 3.75 -1.96 -0.29"}, "run_times": ["a search for a fragment's poses with the learned potential PET-MAD (80 atoms): 485 s on 16 vCPUs (AMD EPYC).", "relaxations with a learned potential, and not DFT (80 atoms): 17 s on one shared H100.", "rev-vdW-DF2 relaxation of a slab, 6 runs (72 to 80 atoms): 23 to 114 s each on 16 vCPUs (AMD EPYC).", "rev-vdW-DF2 single point on a slab, with a search for lower electronic states, 4 runs (72 to 80 atoms): 21 to 309 s each on 16 vCPUs (AMD EPYC).", "r²SCAN+rVV10 single point on a slab, with a search for lower electronic states, 2 runs (72 to 80 atoms): 89 to 127 s each on 16 vCPUs (AMD EPYC).", "optB88-vdW single point on a slab, with a search for lower electronic states, 2 runs (72 to 80 atoms): 32 to 66 s each on 16 vCPUs (AMD EPYC).", "RPBE single point on a slab, with a search for lower electronic states, 2 runs (72 to 80 atoms): 26 to 89 s each on 16 vCPUs (AMD EPYC, Intel Xeon).", "rev-vdW-DF2 force constants of an adsorbate by finite differences in the DFT code, 2 runs (80 atoms): 359 to 1,163 s each on 16 vCPUs (AMD EPYC, Intel Xeon)."]}